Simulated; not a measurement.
{"formula": "TmBi2O4Cl", "space_group": "P4/mmm", "property": "Seebeck coefficient against doping and temperature", "of": {"carriers": "electrons"}, "method": {"name": "Boltzmann equation at a constant relaxation time, on r²SCAN's bands with spin–orbit coupling", "program": "VASP 6.6.1 and BoltzTraP2 26.3.1", "known_error": "In our only tests with gaps over 1 eV in r²SCAN, on three oxides and TiCoSb, whose gaps reach 2.2 eV, it fell short of all 14 measured coefficients, typically by a third."}, "notes": ["The bands are VASP's, with its own PAW files, since our DFT code can't give spin–orbit coupling with the PAW files that we made to hold 4f in the core. So their gap without the coupling can differ from the ground state's.", "BoltzTraP2 interpolated the bands from 214 k-points that symmetry leaves distinct, and misses further points near the edges by about 1 meV.", "Each mass is that of one parabolic band with as many electrons and the same conductivity or Seebeck coefficient.", "The values without an axis are for grains of all orientations side by side.", "While one sign of carrier conducts, the coefficient depends on how the relaxation time changes with energy, and not on its length. The second set of values has scattering in proportion to the density of states, which in doped crystals missed measurements by more, nearly always falling short, and sometimes had the wrong sign.", "The highest power factor is sought among the dopings of 10¹⁷ to 10²¹ per cm³ that give the coefficient the carriers' own sign, and leave the Fermi level within 0.5 eV of the gap.", "Doping only moves the Fermi level in the static crystal's bands, which is crude at 10²¹ per cm³. Phonon drag and polarons are left out, and whether the crystal can be so doped or so heated isn't calculated.", "The remaining notes are on the crystal's structure and ground state.", "Tm is calculated as trivalent, with its 4f electrons held in the core, so their moment and levels are left out. Its PAW file is pslibrary's, regenerated with an added f projector that was set by agreement with VASP.", "Tm's empty 4f level may really lie below the conduction band, and narrow the gap.", "The gap in r²SCAN is typically 20 to 30% too narrow, by our tests.", "With spin–orbit coupling a gap in r²SCAN is usually too narrow, so it needn't be nearer the real one than the gap without.", "The ground state's values with spin–orbit coupling are our DFT code's without it, plus the changes that VASP finds in r²SCAN, since our DFT code can't add it with our PAW files that hold 4f electrons in the core."], "caution": "Some of these results are doubtful; see the notes after them.", "structure": {"cell": {"a": 3.83, "c": 8.946}, "sites": [["Tm", "1a", 0, 0, 0], ["Bi", "2h", 0.5, 0.5, 0.2756], ["O", "4i", 0, 0.5, 0.1502], ["Cl", "1b", 0, 0, 0.5]], "relaxed_in": "r²SCAN", "starting_structure": "a measured one from the Crystallography Open Database"}, "values": {"net_doping_per_cm3": [1e+18, 1e+19, 1e+20, 1e+21], "seebeck_coefficient_microvolt_per_K": {"300 K": [-345, -162, -46, null], "600 K": [-436, -244, -89, null], "900 K": [-491, -296, -125, null]}, "seebeck_coefficient_with_scattering_by_density_of_states_microvolt_per_K": {"300 K": [-295, -121, -24, null], "600 K": [-384, -194, -50, null], "900 K": [-436, -242, -76, null]}, "seebeck_coefficient_by_axis_microvolt_per_K": {"a": {"300 K": [-346, -162, -47, null], "600 K": [-438, -245, -91, null], "900 K": [-494, -299, -128, null]}, "c": {"300 K": [-344, -160, -43, null], "600 K": [-432, -240, -81, null], "900 K": [-483, -287, -111, null]}}, "conductivity_over_relaxation_time_1e18_per_ohm_m_s": {"300 K": [0.089, 0.88, 7.8, null], "600 K": [0.085, 0.84, 7.6, null], "900 K": [0.081, 0.8, 7.4, null]}, "conductivity_over_relaxation_time_by_axis_1e18_per_ohm_m_s": {"a": {"300 K": [0.1, 1.0, 9.2, null], "600 K": [0.099, 0.98, 9.0, null], "900 K": [0.095, 0.94, 8.8, null]}, "c": {"300 K": [0.062, 0.6, 5.1, null], "600 K": [0.058, 0.57, 4.9, null], "900 K": [0.053, 0.52, 4.6, null]}}, "undoped_seebeck_coefficient_microvolt_per_K": {"900 K": -633}, "undoped_seebeck_coefficient_with_scattering_by_density_of_states_microvolt_per_K": {"900 K": -979}, "undoped_seebeck_coefficient_by_axis_microvolt_per_K": {"a": {"900 K": -671}, "c": {"900 K": -508}}, "undoped_conductivity_over_relaxation_time_1e18_per_ohm_m_s": {"900 K": 0.00013}, "undoped_conductivity_over_relaxation_time_by_axis_1e18_per_ohm_m_s": {"a": {"900 K": 0.00015}, "c": {"900 K": 9.3e-05}}, "undoped_carriers_of_each_sign_per_cm3": {"900 K": 1300000000000000.0}, "fermi_level_above_the_conduction_band_bottom_eV": {"300 K": [-0.04, 0.04, 0.23, null], "600 K": [-0.13, 0.0, 0.22, null], "900 K": [-0.25, -0.06, 0.2, null]}, "conductivity_mass_in_electron_masses": {"300 K": [0.32, 0.32, 0.36, null], "600 K": [0.33, 0.34, 0.37, null], "900 K": [0.35, 0.35, 0.38, null]}, "seebeck_mass_in_electron_masses": {"300 K": [0.31, 0.32, 0.33, null], "600 K": [0.32, 0.32, 0.34, null], "900 K": [0.33, 0.33, 0.34, null]}, "highest_power_factor_over_relaxation_time_1e10_W_per_m_K2_s": {"300 K": 2.4, "600 K": 6.5, "900 K": 12}, "doping_at_that_power_factor_per_cm3": {"300 K": 2e+19, "600 K": 4e+19, "900 K": 8e+19}, "seebeck_coefficient_at_that_power_factor_microvolt_per_K": {"300 K": -133, "600 K": -134, "900 K": -137}, "gap_of_these_bands_eV": 1.76}, "ground_state": {"method": "r²SCAN", "program": "our DFT code", "energy_above_hull_meV_per_atom": 0, "magnetic_order_without_4f_moments": "none"}, "notes_on_the_results": {"notes": ["The bands have a gap of 1.76 eV, against a gap of 1.92 eV without spin–orbit coupling. The 4f electrons of Tm are held in the core. That leaves out their moments, which would scatter the carriers, and their levels, which may lie in the gap and trap them.", "Within 0.3 eV of their bottom, the conduction bands have minima at Γ (one valley).", "The undoped values hang on the gap, and the coefficient above all on the assumption that electrons and holes have the same relaxation time. At 900 K they hold only for a perfect crystal, since a real one's defects can outnumber so few carriers. At 900 K the coefficient can be tens of μV/K off, since the sums count no state over 18 kT from the Fermi level. At 300 and 600 K the gap is too wide for the sums to give them.", "A null Seebeck coefficient at one doping is where the Fermi level would lie over 0.5 eV beyond the gap, which wasn't calculated.", "The remaining notes are on the crystal's structure and ground state.", "The ground state's band edges weren't searched for again with spin–orbit coupling, so its gap with that may be too wide."]}, "run_times": {"this_property": ["VASP, r²SCAN single point, 2 runs (8 atoms): 38 s (32 k-points, light settings) and 1.8 min (144 k-points) on 4 vCPUs (AMD EPYC).", "VASP, r²SCAN single point with band energies (8 atoms, 72 k-points, bands at 84 k-points): 3.8 min on 4 vCPUs (AMD EPYC).", "VASP, r²SCAN+SOC single point with band energies, 3 runs (8 atoms, 72 k-points): from 4.9 min (bands at 40 k-points) to 13 min (bands at 156 k-points) on 16 vCPUs (AMD EPYC), summing to 23 min.", "BoltzTraP2, band interpolation and Boltzmann transport (8 atoms, 5 bands, 214 irreducible k-points): 4 s on 4 vCPUs (AMD EPYC).", "BoltzTraP2, band interpolation and search for valleys (8 atoms, 5 bands, 214 irreducible k-points): 2 s on 4 vCPUs (AMD EPYC).", "Together these used 6.6 vCPU-hours."]}}